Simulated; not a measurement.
{"formula": "Sr5IrAu", "space_group": "C2/c", "property": "Mössbauer parameters", "of": {"nucleus": "193Ir"}, "method": {"name": "r²SCAN", "program": "dft", "known_error": "These runs use's own PAW data, which differ from the ground state's."}, "notes": ["Spin–orbit coupling is left out, which can move the gradients at and beside Ir and Au. In our tests it moved some heavy elements' by next to nothing, and Bi's in Bi₂Se₃ by over half.", "Where the asymmetry is near 1, the signs and Vzz's axis say little."], "values": {"sites": {"Ir": {"isomer_shift_mm_per_s": 3.01, "quadrupole_splitting_mm_per_s": 0.67, "Vzz_1e21_V_per_m2": 3.77, "asymmetry": 0.96, "Vzz_axis": "at 63° to its shortest bond (to Sr)"}}}, "structure": {"cell": {"a": 13.048, "b": 9.274, "c": 10.929, "beta": 113.69}, "sites": [["Sr", "4e", 0, 0.0962, 0.25], ["Sr", "8f", 0.0396, 0.3025, 0.963], ["Sr", "8f", 0.2406, 0.0598, 0.6383], ["Ir", "4a", 0, 0, 0], ["Au", "4e", 0, 0.4417, 0.25]], "relaxed_in": "r²SCAN", "starting_structure": "a calculated one from the Alexandria database"}, "ground_state": {"method": "r²SCAN", "program": "dft", "energy_above_hull_meV_per_atom": 63, "magnetic_order": "none"}, "notes_on_the_results": {"notes": ["The parameters are for atoms at rest. Velocities are for the γ ray of 73 keV. The splitting has the sign of eQVzz, for the ground level's tabulated quadrupole moment Q of +751 mb (Stone, IAEA, INDC(NDS)-0833, 2021).", "By Löwdin's projections in the DFT code, Ir's d orbitals hold 8.40 electrons, and dxy + dx²−y² − (dxz + dyz)/2 − dz² is 0.00, with z along the axis of Vzz. These counts move charge from anions to cations, so they compare only between sites with like neighbours, and to about 0.03 electron. A positive imbalance makes Vzz more positive, but uneven p orbitals, which aren't counted, often outweigh it.", "The isomer shift is against Ir metal, from the density at the nucleus by a straight line that is fitted to the measured shifts of 7 sites. So few sites make the known error itself unsure, and five of them are complex ions, which we calculated in salts of our own choice."]}, "run_times": {"this_property": ["r²SCAN single point with electric field gradients (14 atoms, 320 k-points): 2.5 min on 16 vCPUs (Intel Xeon).", "r²SCAN single point with electric field gradients on a coarser k-mesh as a check (14 atoms, 144 k-points): 2.0 min on 4 vCPUs (Intel Xeon).", "r²SCAN single point (14 atoms, 144 k-points): 24 s on 16 vCPUs (AMD EPYC).", "Together these used 55 vCPU-minutes."]}}